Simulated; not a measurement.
{"formula": "SiC", "space_group": "R3m", "property": "surface energy and band edges", "of": {"face": "(0 1 -1 2)", "terminations": ["half a plane of Si2C2, with Si2C2 at 0.50 Å and Si3C3 at 0.87 Å beneath it as cut", "half a plane of Si2C2, with Si2C2 at 0.50 Å and Si3C3 at 0.87 Å beneath it as cut"]}, "method": {"name": "r²SCAN on a slab, with HSE06 for the band edges that are marked so", "program": "dft", "known_error": "In our tests on ten faces, ionisation energies were on average 0.4 eV off in HSE06 and 0.8 in r²SCAN, and up to 1.1 and 1.7 too low (MgO), and seven faces' affinities 0.3 and 0.4 eV off on average, and up to 0.9 and 1.2; the surface energy is untested."}, "notes": ["The band edges given are the crystal's own.", "Broken Si–C bonds may be left dangling, and a face that rebonds can have a far lower energy and other band edges.", "The surface stress is rough: in our test on one face of a metal, it went from 0.8 to 1.9 N/m with the mesh and the thickness.", "The cut leaves half of one plane on each side, and a face that ends in a whole plane can have very different values.", "The cut breaks 13.6 Si–C (1.88 to 1.89 Å) bonds per nm², for the two new faces together.", "The slab's two sides end in the same planes, but their atoms may lie differently, so its energy and stress are their means, and any pair of numbers has one for each.", "The slab is bare and stoichiometric. A learned potential (PET-OMat) chose its cut and starting positions, from which r²SCAN relaxed it, with its middle held. A reconstruction may have been missed.", "The remaining notes are on the crystal's structure and ground state.", "The gap in r²SCAN is typically 20 to 30% too narrow, by our tests."], "caution": "Some of these results are doubtful; see the notes after them.", "structure": {"cell": {"a": 3.078, "c": 128.457}, "sites": [["Si", "3a", 0, 0, 0], ["Si", "3a", 0, 0, 0.0392], ["Si", "3a", 0, 0, 0.0784], ["Si", "3a", 0, 0, 0.1177], ["Si", "3a", 0, 0, 0.1569], ["Si", "3a", 0, 0, 0.1961], ["Si", "3a", 0, 0, 0.2353], ["Si", "3a", 0, 0, 0.2745], ["Si", "3a", 0, 0, 0.3138], ["Si", "3a", 0, 0, 0.3922], ["Si", "3a", 0, 0, 0.4706], ["Si", "3a", 0, 0, 0.549], ["Si", "3a", 0, 0, 0.6275], ["Si", "3a", 0, 0, 0.6863], ["Si", "3a", 0, 0, 0.7647], ["Si", "3a", 0, 0, 0.8432], ["Si", "3a", 0, 0, 0.9216], ["C", "3a", 0, 0, 0.0147], ["C", "3a", 0, 0, 0.0539], ["C", "3a", 0, 0, 0.0931], ["C", "3a", 0, 0, 0.1324], ["C", "3a", 0, 0, 0.1716], ["C", "3a", 0, 0, 0.2108], ["C", "3a", 0, 0, 0.25], ["C", "3a", 0, 0, 0.2892], ["C", "3a", 0, 0, 0.3285], ["C", "3a", 0, 0, 0.4069], ["C", "3a", 0, 0, 0.4854], ["C", "3a", 0, 0, 0.5638], ["C", "3a", 0, 0, 0.6422], ["C", "3a", 0, 0, 0.701], ["C", "3a", 0, 0, 0.7795], ["C", "3a", 0, 0, 0.8579], ["C", "3a", 0, 0, 0.9363]], "relaxed_in": "r²SCAN", "starting_structure": "a measured one from the Crystallography Open Database", "slab": {"atoms": 204, "thickness_A": 16.0, "surface_cell": {"a": 3.08, "b": 42.86, "gamma": 90.0}}}, "values": {"mean_surface_energy_J_per_m2": 3.33, "ionisation_energy_eV": [5.81, 6.15], "electron_affinity_eV": [3.4, 3.74], "ionisation_energy_hse06_eV": [6.11, 6.48], "electron_affinity_hse06_eV": [3.17, 3.54], "work_function_eV": [4.92, 5.26], "mean_tensile_surface_stress_averaged_over_directions_N_per_m": -0.2, "outer_atoms_move_out_from_slab_middle_A": [{"Si": -0.18, "C": -0.12}, {"Si": -0.18, "C": -0.14}]}, "measured": ["Measured on SiC (phase not stated): electron affinity 4 eV.", "Measured on SiC (α (hexagonal), P63mc): electron affinity 3.3 eV.", "Measured on SiC (6H, P63mc): electron affinity 3.45 eV.", "Measured on SiC (phase not stated): ionisation energy 6.46 eV (p-type; sum of electron affinity and band gap).", "Measured on SiC (cubic, F-43m): ionisation energy 7 eV (photoemission threshold).", "Measured on SiC (phase not stated): ionisation energy 6.5 eV (approximate value).", "Measured on SiC (phase not stated): mean surface energy 2.8 J/m² (ceramic).", "Measured on SiC (hexagonal, P63mc): mean surface energy 3 J/m².", "Measured on SiC (phase not stated): work function 3.5 eV (thermionic emission).", "Measured on SiC (hexagonal, P63mc): work function 4.4 eV (300 K)."], "ground_state": {"method": "r²SCAN", "program": "dft", "energy_above_hull_meV_per_atom": 0, "magnetic_order": "none"}, "notes_on_the_results": {"notes": ["The slab has no gap, because its faces have states of their own or charge passes between them. Moments or a larger reconstruction could open a gap and lower the energy.", "HSE06 was run on a mesh that is coarse for a slab with no gap, so its band edges are less sure.", "Another cut of this face gives 3.5 J/m², as the mean of its two sides."]}, "run_times": {"this_property": ["The learned potential PET-OMat, first guess at the structure, which DFT may not use (34 atoms): 12 s on 4 vCPUs (AMD EPYC).", "The learned potential PET-OMat, screening and relaxations of candidate slabs, 7 runs: from 7 s (at most 128 atoms) to 7.6 min (at most 200 atoms, 10 faces) on 16 vCPUs (AMD EPYC), summing to 15 min.", "r²SCAN single point, 27 runs: from 15 s (68 atoms, 49 k-points, cell with vacuum) to 10 min (204 atoms, 36 k-points, cell with vacuum) on 16 vCPUs (AMD EPYC), summing to 1.8 h.", "r²SCAN single point, 4 runs (34 atoms): from 21 s (49 k-points) to 46 s (70 k-points) on 4 vCPUs (AMD EPYC), summing to 2.4 min.", "r²SCAN relaxation in a fixed cell, 9 runs (cell with vacuum): from 81 s (136 atoms, 6 k-points, 7 steps) to 5.1 min (204 atoms, 12 k-points, 7 steps) on 16 vCPUs (AMD EPYC), summing to 26 min.", "HSE06 single point with band energies (34 atoms, 64 k-points, bands at 1 k-point): 60 s on 16 vCPUs (AMD EPYC).", "r²SCAN single point with band energies, 2 runs (34 atoms, bands at 1 k-point): 14 s (49 k-points) and 15 s (64 k-points) on 4 vCPUs (AMD EPYC).", "HSE06 single point, 3 runs (136 atoms, 7 k-points, cell with vacuum): 8.4 to 13 min each on 16 vCPUs (AMD EPYC), summing to 33 min.", "Together these used 49 vCPU-hours.", "These runs were for 7 cuts of its faces together."]}}